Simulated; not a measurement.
{"molecule": "C(OH)2", "what": "The cross section and rate for the ionisation of dihydroxocarbon by electrons, with its polarisability, in the gas", "formula": "CH2O2", "ligands": {"OH": "hydroxo"}, "about": "Each species is calculated as one molecule in vacuum, in its lowest form found. Molecules are chosen to fill series, and some have never been made.", "series": ["The ions of M(OH)2, in the gas", "The ions of CX2, in the gas"], "method": {"structure": "The lowest form found of the neutral, a singlet, from starts that the learned potential OrbMol-v2 proposed. It was relaxed in ωB97X-D3(BJ), in PySCF.", "cross_section": "The binary-encounter-Bethe (BEB) model of Kim and Rudd (Phys. Rev. A 50, 3954), a formula with no fitted constant, on the binding and kinetic energies of Hartree–Fock orbitals from PySCF 2.15.1. Those are in def2-TZVP. The level with the largest share (100%) of the orbital that ωB97X-D3(BJ)'s ion lacks is moved to ωB97M-V's vertical ionisation energy, as is any that lies above that, and the others keep Hartree–Fock's energies, which are often too deep. The rates depend strongly on those levels, so they're rougher than the peak. It's the total over all the ions that a collision gives, but leaves out excitation followed by autoionisation. Orbitals of like energies are listed together.", "on_G₀W₀'s_levels": "The same sum, on ωB97X-D3(BJ)'s orbitals in that basis, with their binding energies from PySCF's G₀W₀ (density-fitted, by analytic continuation), and with no level moved. Each estimates a band of the photoelectron spectrum, without spin–orbit coupling, though beyond about 20 eV a real band often breaks up into satellites. Levels that DFT puts deeper than 40 eV only keep DFT's energies, and are marked so. A level's make-up is Löwdin's, in the free atoms' orbitals.", "dipole_and_polarisability": "ωB97M-V without its VV10 term, in PySCF, with all electrons in x2c-TZVPPall and diffuse functions. The polarisability is the electronic part alone, from the dipole in small static fields."}, "checks_against_measurements": ["On 13 measured peak cross sections of main-group molecules (etchants, CO2 and halides of Si, Ga, Ge and Sn), BEB on Hartree–Fock's levels is off by a mean of 1.54 Å² (20.6%), and it misses the limits that were set beforehand (20% in values, 50% in their differences, and 85% of those with the right sign). Its mean signed error is -9.8%, and its largest is 3.71 Å². Its differences between related molecules are 38% off, and 10 of the 11 that are clearly not zero have the right sign. On those 13, BEB on G₀W₀'s levels is off by 22.7%, and misses the limits too. On 7 more (alcohols, oxides of nitrogen and C2H2), which are too few to judge, the two are off by 12.5% and 20.6%, or 16.1% and 19.5% with a rough value for SiMe4.", "The rates, and the cross sections away from the peak, aren't checked.", "On 240 measured photoelectron bands up to 20 eV, of 50 small closed-shell molecules with no metal (matched in order), G₀W₀ is off by a mean of 0.24 eV (1.6%) and at most 1.0 eV, which passes the limit of 3% that was set beforehand. On 58 measured first bands of closed shells, many with heavy atoms, G₀W₀ is off by a mean of 0.15 eV (1.3%) and at most 0.5 eV, which passes the limit of 3% that was set beforehand. Radicals' aren't checked.", "On 16 measured polarisabilities (of hydrides, halides, three metallocenes and OsO4), ωB97M-V is off by a mean of 0.31 Å³ (3.6%), which passes the limit of 6% that was set beforehand, as do its trends. It had no case like this one, so this counts as unchecked."], "vertical_ionisation_energy_eV": {"ωB97M-V": 9.86, "PBE0-D3(BJ)": 9.63, "r²SCAN-D4": 9.44, "B2GP-PLYP-D3(BJ)": 9.71, "CCSD(T)": 9.83}, "Hartree–Fock_orbitals_[binding_eV,kinetic_eV,electrons]": [[10.7, 47.0, 2, "moved to the ionisation energy"], [14.4, 64.1, 2], [17.2, 52.0, 2], [17.3, 63.6, 2], [19.2, 57.4, 4], [24.4, 55.6, 2], [37.9, 74.8, 2], [40.4, 68.6, 2], [308.7, 436.4, 2], [561.0, 794.4, 4]], "BEB_cross_section_Å²": {"10 eV": 0.0145, "12 eV": 0.234, "15 eV": 0.567, "20 eV": 1.31, "30 eV": 2.89, "50 eV": 4.47, "70 eV": 5.04, "100 eV": 5.18, "200 eV": 4.44, "500 eV": 2.78, "1000 eV": 1.73}, "its_peak": {"eV": 93, "Å²": 5.18}, "BEB_rate_coefficient_for_Maxwellian_electrons_m³_per_s": {"kT = 2 eV": {"value": 1.1e-16, "with_the_methods'_highest_and_lowest_ionisation_energies": [1.1e-16, 1.4e-16]}, "kT = 3 eV": {"value": 8.1e-16, "with_the_methods'_highest_and_lowest_ionisation_energies": [8.1e-16, 9.7e-16]}, "kT = 5 eV": {"value": 5.3e-15, "with_the_methods'_highest_and_lowest_ionisation_energies": [5.3e-15, 5.8e-15]}, "kT = 10 eV": {"value": 2.9e-14, "with_the_methods'_highest_and_lowest_ionisation_energies": [2.9e-14, 3.1e-14]}}, "on_G₀W₀'s_levels": {"G₀W₀_levels_[binding_eV,kinetic_eV,electrons,make-up]": [[9.9, 48.2, 2, "38% C 2p, 32% C 2s"], [13.1, 66.1, 2, "99% O 2p"], [15.8, 51.1, 2, "73% O 2p, 25% C 2p"], [15.8, 65.8, 2, "77% O 2p"], [17.4, 56.6, 2, "64% O 2p"], [18.1, 61.4, 2, "71% O 2p"], [22.7, 56.2, 2, "63% O 2p"], [33.0, 75.5, 2, "68% O 2s"], [35.0, 69.1, 2, "60% O 2s"], [282.3, 435.7, 2, "100% C 1s", "DFT's"], [524.5, 793.8, 4, "100% O 1s", "DFT's"]], "BEB_cross_section_Å²": {"10 eV": 0.0133, "12 eV": 0.228, "15 eV": 0.617, "20 eV": 1.59, "30 eV": 3.32, "50 eV": 5.04, "70 eV": 5.62, "100 eV": 5.73, "200 eV": 4.88, "500 eV": 3.03, "1000 eV": 1.88}, "its_peak": {"eV": 90, "Å²": 5.75}, "BEB_rate_coefficient_for_Maxwellian_electrons_m³_per_s": {"kT = 2 eV": 1.1e-16, "kT = 3 eV": 9e-16, "kT = 5 eV": 6e-15, "kT = 10 eV": 3.4e-14}, "agreement": "Its first level, at 9.87 eV, is within 1% of ωB97M-V's vertical ionisation energy. Its peak is 11% above that on Hartree–Fock's levels, and its rate at kT = 3 eV is 11% above theirs."}, "in_ωB97M-V": {"dipole_moment_D": 0.58, "mean_polarisability_Å³": 3.77}, "atoms_in_ωB97X-D3(BJ)_Å": "C 0.000 0.000 0.000; O 0.209 -0.742 -1.075; H 0.526 -0.146 -1.761; O -0.433 -0.843 0.922; H -0.592 -0.322 1.717", "run_times": ["ωB97X-D3(BJ) relaxations of a neutral species, with its vibrations, and its single points in four functionals and with spin–orbit coupling, and its ions at that structure, its Hartree–Fock orbitals and its dipole in small fields, in PySCF (5 atoms): 217 s on 4 vCPUs (AMD EPYC).", "ωB97X-D3(BJ) single points of a neutral and its cation, with the neutral's Hartree–Fock orbitals and G0W0 levels, in PySCF (5 atoms): 14 s on 4 vCPUs (Intel Xeon)."]}